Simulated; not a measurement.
{"formula": "Sc2SiO5", "space_group": "C2/c", "property": "spin–orbit splittings at the band edges", "method": {"name": "r²SCAN with spin–orbit coupling", "program": "dft", "known_error": "In our tests on 11 semiconductors with no atom heavier than tellurium, r²SCAN's split-off energies were typically 5% under the measured ones (in Carrier and Wei, arXiv:cond-mat/0403409), while its gaps are usually too narrow, and its spin splittings have had only one test against measurement (Sakano et al., arXiv:1205.3005)."}, "notes": ["The bands, and so the gap, were made self-consistent with spin–orbit coupling, with no atom moved.", "The crystal has an inversion, which with time reversal keeps every level twofold, so no band's spins are split.", "Coordinates of k are in the reciprocal axes of the conventional cell.", "The remaining notes are on the crystal's structure and ground state.", "The gap in r²SCAN is typically 20 to 30% too narrow, by our tests."], "values": {"r²SCAN_gap_without_the_coupling_eV": 5.08, "r²SCAN_gap_with_the_coupling_eV": 5.08, "valence_top_at": "near k = (0, 0.32, 0)", "conduction_bottom_at": "near k = (0, 0.47, 0)", "valence_spin_splitting_meV": 0, "valence_spin_splitting_coefficient_α_eV_Å": 0, "conduction_spin_splitting_meV": 0, "conduction_spin_splitting_coefficient_α_eV_Å": 0}, "structure": {"cell": {"a": 13.664, "b": 6.426, "c": 9.966, "beta": 121.01}, "sites": [["Sc", "8f", 0.0452, 0.2455, 0.4872], ["Sc", "8f", 0.1409, 0.1172, 0.8445], ["Si", "8f", 0.1812, 0.4024, 0.309], ["O", "8f", 0.0137, 0.0956, 0.8927], ["O", "8f", 0.0814, 0.4718, 0.1346], ["O", "8f", 0.1294, 0.2046, 0.3549], ["O", "8f", 0.2021, 0.156, 0.6878], ["O", "8f", 0.2025, 0.4164, 0.934]], "relaxed_in": "r²SCAN", "starting_structure": "a calculated one from the Materials Project"}, "ground_state": {"method": "r²SCAN", "program": "dft", "energy_above_hull_meV_per_atom": 15, "magnetic_order": "none"}, "notes_on_the_results": {"notes": ["Without the coupling, neither edge is a threefold level that lies clear of the other bands, so no split-off energy is given."]}, "run_times": {"this_property": ["r²SCAN+SOC single point with band energies (32 atoms, 30 k-points, with a search for the band edges over many further k-points): 36 s on 16 vCPUs (AMD EPYC)."]}}